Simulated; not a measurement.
{"formula": "MgIn2HfO6", "space_group": "R3", "property": "electric field gradients and quadrupole couplings", "method": {"name": "r²SCAN", "program": "dft", "known_error": "In our tests on 74 crystals, 83 quadrupole couplings of various elements lay typically 10% from the measured ones, and within 25% four times in five, though small ones can be far off."}, "notes": ["The gradients are for atoms at rest. Vzz is the tensor's principal value of largest size. A coupling is the size of eQVzz/h, for the isotope's tabulated quadrupole moment Q (Stone, IAEA, INDC(NDS)-0833, 2021). A site's number counts its element's sites in the structure's order.", "Spin–orbit coupling is left out, which can move the gradients at and beside In and Hf. In our tests it moved some heavy elements' by next to nothing, and Bi's in Bi₂Se₃ by over half.", "The remaining notes are on the crystal's structure and ground state.", "The gap in r²SCAN is typically 20 to 30% too narrow, by our tests."], "values": {"sites": {"Mg": {"Vzz_1e21_V_per_m2": 0.46, "asymmetry": 0.0, "isotope": "25Mg", "quadrupole_coupling_size_MHz": 2.19, "highest_NQR_line_MHz": 0.658}, "In1": {"Vzz_1e21_V_per_m2": 7.68, "asymmetry": 0.0, "Vzz_axis": "along c", "isotope": "115In", "quadrupole_coupling_size_MHz": 143, "highest_NQR_line_MHz": 23.9}, "In2": {"Vzz_1e21_V_per_m2": 3.93, "asymmetry": 0.0, "Vzz_axis": "along c", "isotope": "115In", "quadrupole_coupling_size_MHz": 73.3, "highest_NQR_line_MHz": 12.2}, "Hf": {"Vzz_1e21_V_per_m2": 9.01, "asymmetry": 0.0, "isotope": "177Hf", "quadrupole_coupling_size_MHz": 734, "highest_NQR_line_MHz": 157}, "O1": {"Vzz_1e21_V_per_m2": 4.56, "asymmetry": 0.19, "isotope": "17O", "quadrupole_coupling_size_MHz": 2.82, "highest_NQR_line_MHz": 0.84}, "O2": {"Vzz_1e21_V_per_m2": 4.79, "asymmetry": 0.15, "isotope": "17O", "quadrupole_coupling_size_MHz": 2.97, "highest_NQR_line_MHz": 0.886}}}, "structure": {"cell": {"a": 5.39, "c": 14.407}, "sites": [["Mg", "3a", 0, 0, 0], ["In", "3a", 0, 0, 0.2149], ["In", "3a", 0, 0, 0.7115], ["Hf", "3a", 0, 0, 0.5001], ["O", "9b", 0.0167, 0.7124, 0.6015], ["O", "9b", 0.0225, 0.3748, 0.7693]], "relaxed_in": "r²SCAN", "starting_structure": "a calculated one from the Alexandria database"}, "ground_state": {"method": "r²SCAN", "program": "dft", "energy_above_hull_meV_per_atom": 59, "magnetic_order": "none"}, "notes_on_the_results": {"notes": ["By Löwdin's projections, In1's p orbital along the axis of Vzz holds 0.40 electrons, and the two across it 0.41 each on average; In2's p orbital along the axis of Vzz holds 0.39 electrons, and the two across it 0.42 each on average. These counts move charge from anions to cations, so they compare only between sites with like neighbours, and to about 0.03 electron. In our tests an imbalance of under 0.2 electron followed the gradient poorly."]}, "run_times": {"this_property": ["r²SCAN single point with electric field gradients (10 atoms, 7×7×7 k-mesh): 16 s on 4 vCPUs (AMD EPYC).", "r²SCAN single point (10 atoms, 7×7×7 k-mesh): 20 s on 4 vCPUs (AMD EPYC).", "Together these used 2.4 vCPU-minutes."]}}